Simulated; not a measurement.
{"formula": "Ag2Au3Ga2", "space_group": "C2/m", "property": "electric field gradients and quadrupole couplings", "method": {"name": "r²SCAN", "program": "dft", "known_error": "These runs use's own PAW data, which differ from the ground state's."}, "notes": ["The gradients are for atoms at rest. Vzz is the tensor's principal value of largest size. A coupling is the size of eQVzz/h, for the isotope's tabulated quadrupole moment Q (Stone, IAEA, INDC(NDS)-0833, 2021). A site's number counts its element's sites in the structure's order.", "Spin–orbit coupling is left out, which can move the gradients at and beside Au. In our tests it moved some heavy elements' by next to nothing, and Bi's in Bi₂Se₃ by over half."], "caution": "Some of these results are doubtful; see the notes after them.", "values": {"sites": {"Ag": {"Vzz_1e21_V_per_m2": 3.93, "asymmetry": 0.08}, "Au1": {"Vzz_1e21_V_per_m2": -19.3, "asymmetry": 0.33, "Vzz_axis": "towards a neighbouring Au", "isotope": "197Au", "quadrupole_coupling_size_MHz": 255, "highest_NQR_line_MHz": 130}, "Au2": {"Vzz_1e21_V_per_m2": -9.21, "asymmetry": 0.9, "Vzz_axis": "towards a neighbouring Ga", "isotope": "197Au", "quadrupole_coupling_size_MHz": 122, "highest_NQR_line_MHz": 68.7}, "Ga": {"Vzz_1e21_V_per_m2": 6.46, "asymmetry": 0.54, "isotope": "69Ga", "quadrupole_coupling_size_MHz": 26.7, "highest_NQR_line_MHz": 14.0}}}, "structure": {"cell": {"a": 9.81, "b": 3.957, "c": 6.635, "beta": 107.07}, "sites": [["Ag", "4i", 0.3958, 0, 0.2568], ["Au", "2a", 0, 0, 0], ["Au", "4i", 0.1314, 0, 0.4413], ["Ga", "4i", 0.3219, 0, 0.8145]], "relaxed_in": "r²SCAN", "starting_structure": "a calculated one from the Alexandria database"}, "ground_state": {"method": "r²SCAN", "program": "dft", "energy_above_hull_meV_per_atom": 81, "magnetic_order": "none"}, "notes_on_the_results": {"notes": ["By Löwdin's projections in the DFT code, Au1's d orbitals hold 9.64 electrons, and dxy + dx²−y² − (dxz + dyz)/2 − dz² is 0.00, with z along the axis of Vzz; Au2's d orbitals hold 9.69 electrons, and dxy + dx²−y² − (dxz + dyz)/2 − dz² is +0.05, with z along the axis of Vzz. These counts move charge from anions to cations, so they compare only between sites with like neighbours, and to about 0.03 electron. A positive imbalance makes Vzz more positive, but uneven p orbitals, which aren't counted, often outweigh it.", "The gradient at Au1 and Au2 is less sure than the known error says. Those of linear gold(I) were 11 to 38% too small, and those of square-planar gold(III) up to 1.9 mm/s off, most of all where the measured one is near zero.", "At Ag and Ga, a coarser mesh of k-points may change the gradient by up to a quarter, or by 0.04 × 10²¹ V/m² where it is small.", "Where the asymmetry is near 1, Vzz's sign and axis say little."]}, "run_times": {"this_property": ["r²SCAN single point with electric field gradients (7 atoms, 3,240 k-points): 45 s on 16 vCPUs (Intel Xeon).", "r²SCAN single point with electric field gradients on a coarser k-mesh as a check (7 atoms, 1,536 k-points): 2.1 min on 4 vCPUs (Intel Xeon).", "r²SCAN single point (7 atoms, 784 k-points): 17 s on 16 vCPUs (Intel Xeon).", "Together these used 25 vCPU-minutes."]}}